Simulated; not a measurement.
{"property": "XPS core-level shifts at a defect", "host": "monoclinic HfO₂", "formula": "HfO2", "space_group": "P2_1/c", "defect": "S on a site of O next to Sr on a site of Hf", "symbol": "S_O–Sr_Hf(+2)", "charge": 2, "series": ["Core-level shifts of S in monoclinic HfO₂", "Core-level shifts of Sr in monoclinic HfO₂", "Core-level shifts of the host's atoms around a guest on a site of O next to Sr on a site of Hf in monoclinic HfO₂"], "method": "Every value is calculated by DFT, and not measured, in the plane-wave PAW program VASP 6.6.1. The cell has 144 sites, on a lattice from r²SCAN in our DFT code, with one mean-value k-point, a cutoff of 410 eV and the PAW files Hf_sv_GW, O, S_GW and Sr_sv. The start is the lowest state of this charge in an earlier search of many sites, shapes and spins, in r²SCAN and HSE06. Its relaxation is in the meta-GGA r²SCAN, as a closed shell. That state's bonds, charges and core levels are used to choose at most three atoms, within 5.5 Å of the defect. On that structure, r²SCAN, the screened hybrid HSE06 and the GGA PBEsol give each one's binding energy as the difference of two total energies (ΔSCF), without and with a whole core hole. Its electron leaves the cell, the valence electrons relax, and the atoms and the other core electrons are held. The hole has no spin, and there is no spin–orbit coupling. Such an energy holds a constant of the PAW file, so only its shift is given, from a reference in the same supercell. Our own code aligns each cell with the perfect one by its far atoms' core levels, and takes out the potential of a charged defect's images, as Kumagai and Oba's point charges (Phys. Rev. B 89, 195205) in the crystal's calculated static permittivity. Bader charges are from critic2, with the smooth valence density summed in the whole density's basins, so they can differ from all-electron ones. The warm-ups start from neutral atoms' density, which in a charged cell draws a harmless warning from VASP's mixer (BRMIX).", "definitions": "A positive shift is to a higher binding energy. It's that between two peaks of one sample, with one Fermi level, in the limit of few defects. A defect that moves the Fermi level also moves all the peaks together, which isn't counted. A charged defect's own potential is counted, with no screening by free carriers or by a nearby defect of the other sign. The initial-state part is from the Kohn–Sham core level in the ground state, and the screening part is the rest, which is negative where the electrons screen the hole better than at the reference. The final state is the one that an SCF with a closed shell reached, and there are no satellites, widths or intensities. Few atoms lie beside a dilute defect, so a shift doesn't show that its peak could be seen. A small v is a vacancy.", "lab_check": "This method missed its lab check, whose mark was a mean miss of 25%. On 36 shifts of a host's atom with one or two known bonds changed, r²SCAN's mean miss was 0.63 eV, or 56% of the measured shifts' mean size (59% in HSE06 and 52% in PBEsol). Of the 34 that were measured at 0.3 eV or more, it gave 33 the right sign and 1 almost no shift, but it gave the smaller shift of Si–H in silicon the wrong sign. All are lines of O, C, Si, Ge or As, so no metal's line was checked, and none was measured at a lone defect in a bulk crystal. They are of the same bond at a surface, at an interface or in a film, where its strain, screening and charge differ. Our shift was too large in 13 of the 14 where our defect was charged (mostly O–H), and too small in 15 of the 22 where it was neutral. On 6 shifts between two forms of a guest, mostly in heavily doped or implanted samples, r²SCAN's mean miss was 2.55 eV (89%), with every sign right. Most of that miss is from two shifts in SiO₂ between forms of opposite charge, which it made about 2.5 times too large.", "known_error": "In our tests in r²SCAN, a cell about twice as large moved 35 shifts at 16 charged defects by a mean 0.02 eV (1.5% of their mean size) and at most 0.08, and 12 shifts at 6 neutral ones by a mean 0.04 eV (6%) and at most 0.15, at a deep defect in silicon. A cutoff of 600 eV with harder PAW files for the light elements moved 20 shifts by a mean 0.01 eV (0.7%). Like atoms' core levels in the perfect cells differ by up to 0.04 eV, and mostly by under 0.01, so a shift of under 0.1 eV means little. Searching 61 defects again, with three times the random moves, found a lower state at 7 of their 183 stable charges (4%).", "notes": ["In our tests on a few gas molecules, the frozen core of this PAW file for S made S 2p shifts about 6% larger than all-electron ΔSCF's in PySCF."], "lines": [{"line": "S 2p", "atom": "S1", "which": "the defect's own S", "neighbours_in_r²SCAN": "2 O at 1.65 to 1.66 Å, 4 Hf at 2.47 to 3.28 Å and 1 Sr at 3.00 Å", "Bader_charge_in_r²SCAN_e": 1.06, "against": "the line of S_O(0) in the same crystal", "shift_eV": {"r²SCAN": 4.96, "HSE06": 5.2, "PBEsol": 4.68}, "agreement_between_methods": "The three methods agree on the sign. They span 0.52 eV, or 11% of their mean size.", "parts_in_r²SCAN_eV": {"initial_state": 4.75, "screening": 0.21}, "alignment_and_images_included_in_r²SCAN_eV": 0.33, "reference_sites_in_r²SCAN": [{"neighbours": "5 Hf at 2.37 to 3.18 Å and 8 O at 2.68 to 3.00 Å", "Bader_charge_e": -1.11}]}, {"line": "Sr 3d", "atom": "Sr2", "which": "the defect's own Sr", "neighbours_in_r²SCAN": "7 O at 2.22 to 2.82 Å and 1 S at 3.00 Å", "Bader_charge_in_r²SCAN_e": 1.6, "against": "the line of Sr_Hf(-2) in the same crystal", "shift_eV": {"r²SCAN": 2.5, "HSE06": 2.57, "PBEsol": 2.37}, "agreement_between_methods": "The three methods agree on the sign. They span 0.20 eV, or 8% of their mean size.", "parts_in_r²SCAN_eV": {"initial_state": 2.46, "screening": 0.04}, "alignment_and_images_included_in_r²SCAN_eV": 0.83, "reference_sites_in_r²SCAN": [{"neighbours": "7 O at 2.27 to 2.46 Å", "Bader_charge_e": 1.57}]}, {"line": "O 1s", "atom": "O3", "which": "the O whose bonds the defect changes most, or one of several such, which is on or near a site of its own, 1.6 Å from the nearest part of the defect", "neighbours_in_r²SCAN": "1 S at 1.65 Å, 2 Hf at 2.10 to 2.39 Å and 1 Sr at 2.44 Å", "Bader_charge_in_r²SCAN_e": -1.28, "against": "the line of O on the same kind of site in the perfect crystal", "shift_eV": {"r²SCAN": 2.36, "HSE06": 2.43, "PBEsol": 2.23}, "shift_from_the_mean_line_of_all_its_sites_eV": {"r²SCAN": 2.12, "HSE06": 2.17, "PBEsol": 2.0}, "agreement_between_methods": "The three methods agree on the sign. They span 0.20 eV, or 9% of their mean size.", "parts_in_r²SCAN_eV": {"initial_state": 2.41, "screening": -0.05}, "alignment_and_images_included_in_r²SCAN_eV": 0.41, "reference_sites_in_r²SCAN": [{"share": 0.5, "neighbours": "4 Hf at 2.14 to 2.25 Å", "Bader_charge_e": -1.35, "shift_from_the_mean_eV": 0.24}, {"is_this_atom's": true, "share": 0.5, "neighbours": "3 Hf at 2.04 to 2.14 Å", "Bader_charge_e": -1.29, "shift_from_the_mean_eV": -0.24}]}], "structure_in_r²SCAN": {"shape": "One S lies between the sites, with 2 O at 1.65 to 1.66 Å, 3 Hf at 2.47 to 3.14 Å and 1 Sr at 3.00 Å. One Sr lies 0.53 Å from a 7-fold site of Hf, with 7 O at 2.22 to 2.82 Å and 1 S at 3.00 Å. A 3-fold site of O is empty, 3.35 Å from the S and 1.66 Å from the Sr. Those two atoms are 3.00 Å apart. The empty site of O is of kind 2 of 2, which has 3 Hf at 2.04 to 2.14 Å in the perfect crystal.", "largest_force_eV_per_Å": 0.03, "triplet_above_the_closed_shell_at_this_structure_and_k_point_eV": 3.86, "nearest_and_most_shifted_atoms": {"columns": "atom, x, y and z (Å from the defect's middle), Bader charge (e), and initial-state shift (eV; Hf 4f, O 1s, S 2p and Sr 3d) from its own site in the perfect crystal, or for one of the defect's own atoms from its reference", "rows": ["S1 0.152 1.943 0.618 +1.06 +4.75", "Sr2 -0.816 -0.656 -0.517 +1.60 +2.46", "O3 -0.028 0.535 1.459 -1.28 +2.41", "O4 0.211 1.409 -0.955 -1.26 +2.28", "O5 -1.940 -1.898 -1.970 -1.33 -0.10", "O6 0.149 3.109 2.571 -1.26 +0.63", "O7 2.732 -1.801 0.704 -1.37 +1.14", "O8 0.725 4.023 -0.190 -1.26 +0.50", "Hf9 1.975 -3.010 -0.908 +2.60 +0.63", "O10 0.929 -1.878 -2.357 -1.34 +0.77", "O11 -2.278 -1.907 0.850 -1.34 -0.02", "Hf12 1.630 -0.642 1.983 +2.57 +0.57", "Hf13 2.071 2.451 -0.843 +2.58 +0.38", "Hf14 -1.693 2.031 2.311 +2.59 +0.38", "O15 -2.173 0.859 -2.064 -1.34 -0.06", "O16 0.234 -2.050 2.351 -1.32 +0.77", "O17 2.102 0.841 3.268 -1.33 +0.66", "O18 2.598 -1.698 3.454 -1.34 +0.77", "O19 2.917 -4.363 -2.043 -1.32 +0.87"]}, "references": {"S_O(0)": "One S lies 0.70 Å from a 3-fold site of O, with 4 Hf at 2.37 to 3.05 Å and 8 O at 2.68 to 3.00 Å. The site of O that holds S is of kind 2 of 2, which has 3 Hf at 2.04 to 2.14 Å in the perfect crystal.", "Sr_Hf(-2)": "One Sr lies on a 7-fold site of Hf, with 7 O at 2.27 to 2.46 Å."}, "primitive_cell_Å": ["5.1136 0.0000 -0.0068", "0.0000 5.1816 0.0000", "-0.8647 0.0000 5.2237"], "supercell_matrix": [[-1, 2, -1], [1, 2, 1], [2, -1, -1]], "nearest_image_Å": 12.4}, "run_times": ["r²SCAN relaxation in VASP, with core levels and a triplet's single point, 3 runs (144 atoms): 564 to 1,369 s each on 16 vCPUs (AMD EPYC, Intel Xeon).", "r²SCAN relaxation of the perfect cell in VASP, with core levels and Bader charges (144 atoms): 341 s on 16 vCPUs (AMD EPYC).", "r²SCAN single point in VASP, and its Bader charges in critic2, 4 runs (144 atoms): 265 to 348 s each on 16 vCPUs (AMD EPYC, Intel Xeon).", "r²SCAN single points without a core hole and with each, in VASP, from a semilocal warm-up, 4 runs (144 atoms): 305 to 1,223 s each on 16 vCPUs (AMD EPYC, Intel Xeon).", "HSE06 single point without a core hole, in VASP, from a semilocal warm-up, 4 runs (144 atoms): 1,096 to 1,682 s each on 16 vCPUs (AMD EPYC, Intel Xeon).", "HSE06 single point with a core hole, in VASP, from a semilocal warm-up, 7 runs (144 atoms): 1,254 to 2,485 s each on 16 vCPUs (AMD EPYC, Intel Xeon).", "PBEsol single points without a core hole and with each, in VASP, from a semilocal warm-up, 4 runs (144 atoms): 185 to 1,002 s each on 16 vCPUs (AMD EPYC).", "PBEsol single point without a core hole, in VASP, from a semilocal warm-up (144 atoms): 222 s on 16 vCPUs (AMD EPYC)."]}